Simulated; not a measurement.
{"formula": "Rb3LiCd2H8", "space_group": "P-3m1", "property": "spin–orbit splittings at the band edges", "method": {"name": "r²SCAN with spin–orbit coupling", "program": "dft", "known_error": "In our tests on 11 semiconductors with no atom heavier than tellurium, r²SCAN's split-off energies were typically 5% under the measured ones (in Carrier and Wei, arXiv:cond-mat/0403409), while its gaps are usually too narrow, and its spin splittings have had only one test against measurement (Sakano et al., arXiv:1205.3005)."}, "notes": ["The bands, and so the gap, were made self-consistent with spin–orbit coupling, with no atom moved.", "The crystal has an inversion, which with time reversal keeps every level twofold, so no band's spins are split.", "Coordinates of k are in the reciprocal axes of the conventional cell.", "The remaining notes are on the crystal's structure and ground state.", "The gap in r²SCAN is typically 20 to 30% too narrow, by our tests."], "values": {"r²SCAN_gap_without_the_coupling_eV": 4.17, "r²SCAN_gap_with_the_coupling_eV": 4.17, "valence_top_at": "near k = (0.17, 0, 0.04)", "conduction_bottom_at": "K", "valence_spin_splitting_meV": 0, "valence_spin_splitting_coefficient_α_eV_Å": 0, "conduction_spin_splitting_meV": 0, "conduction_spin_splitting_coefficient_α_eV_Å": 0}, "structure": {"cell": {"a": 5.998, "c": 7.949}, "sites": [["Rb", "1a", 0, 0, 0], ["Rb", "2d", "1/3", "2/3", 0.3295], ["Li", "1b", 0, 0, 0.5], ["Cd", "2d", "1/3", "2/3", 0.7592], ["H", "2d", "1/3", "2/3", 0.9824], ["H", "6i", 0.1689, 0.8311, 0.6643]], "relaxed_in": "r²SCAN", "starting_structure": "a calculated one from the Alexandria database"}, "ground_state": {"method": "r²SCAN", "program": "dft", "energy_above_hull_meV_per_atom": 27, "magnetic_order": "none"}, "notes_on_the_results": {"notes": ["Without the coupling, neither edge is a threefold level that lies clear of the other bands, so no split-off energy is given."]}, "run_times": {"this_property": ["r²SCAN+SOC single point with band energies (14 atoms, 36 k-points, with a search for the band edges over many further k-points): 19 s on 16 vCPUs (Intel Xeon)."]}}